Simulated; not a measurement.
{"formula": "Pt3Ag3Au", "space_group": "P6_3/m", "property": "Bader charges", "method": {"name": "r²SCAN, with Bader's analysis of the density", "program": "our DFT code", "known_error": "In our tests on over 100 crystals, our DFT code's and VASP's mean charges of an element differed by 0.01 e in the median, and by about 0.3 e at most, in perchlorates, where our DFT code's match a calculation with all the electrons."}, "notes": ["A Bader charge is not an oxidation state: in a salt it's usually smaller, and in an alloy it also counts how the atoms share the space.", "Our own script averages the atoms' charges, and gives any maximum of the density on a bond between two like atoms of a non-metal or metalloid to those atoms.", "Electrons between the atoms, as in an electride, count as an atom's unless the density has a maximum there.", "The values leave out spin–orbit coupling."], "values": {"mean_charges_e": {"Pt": -0.18, "Ag": 0.24, "Au": -0.19}, "mean_basin_volumes_Å3": {"Pt": 17.2, "Ag": 14.9, "Au": 18.1}}, "structure": {"cell": {"a": 7.532, "c": 4.657}, "sites": [["Pt", "6h", 0.0461, 0.2309, 0.25], ["Ag", "6h", 0.4726, 0.3791, 0.25], ["Au", "2c", "1/3", "2/3", 0.25]], "relaxed_in": "r²SCAN", "starting_structure": "a calculated one from the Alexandria database"}, "ground_state": {"method": "r²SCAN", "program": "our DFT code", "energy_above_hull_meV_per_atom": 68, "magnetic_order": "none"}, "run_times": {"this_property": ["Our DFT code, r²SCAN single point with Bader charges (14 atoms, 539 k-points): 8 s on 16 vCPUs (AMD EPYC)."]}}